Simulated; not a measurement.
{"formula": "SrLa5F17", "space_group": "Cm", "property": "band gap under pressure", "method": {"name": "r²SCAN, from cells of slightly less and more volume with the shape and atoms relaxed, at 0 K", "program": "dft", "known_error": "In our tests of r²SCAN on nine mostly stiff crystals without moments, the gap's dE/d ln V was on average 1.0 eV from the measured one and its dE/dP 7 meV per GPa, though a soft crystal's error per GPa can be many times that."}, "notes": ["The remaining notes are on the crystal's structure and ground state.", "The gap of a halide in r²SCAN is typically 25 to 35% too narrow, by our tests."], "caution": "Some of these results are doubtful; see the notes after them.", "values": {"gap_slope_with_pressure_meV_per_GPa": 30.3, "gap_slope_with_log_volume_eV": -2.81, "least_direct_gap_slope_with_log_volume_eV": -2.49, "hydrostatic_bulk_modulus_GPa": 92.8}, "structure": {"cell": {"a": 7.11, "b": 12.585, "c": 7.345, "beta": 90.36}, "sites": [["Sr", "2a", -0.0013, 0, -0.0011], ["La", "2a", 0.3422, 0, 0.4693], ["La", "4b", 0.006, 0.3367, 0.9632], ["La", "4b", 0.3191, 0.3262, 0.4651], ["F", "2a", 0.0234, 0, 0.3502], ["F", "2a", 0.2686, 0, 0.783], ["F", "2a", 0.3804, 0, 0.1366], ["F", "2a", 0.6597, 0, 0.8869], ["F", "2a", 0.6791, 0, 0.4496], ["F", "4b", 0.0099, 0.3497, 0.6342], ["F", "4b", 0.1547, 0.163, 0.5162], ["F", "4b", 0.1725, 0.1732, 0.0171], ["F", "4b", 0.2997, 0.3619, 0.147], ["F", "4b", 0.3541, 0.3225, 0.7928], ["F", "4b", 0.4763, 0.1832, 0.3004]], "relaxed_in": "r²SCAN", "starting_structure": "a calculated one from the Alexandria database"}, "ground_state": {"method": "r²SCAN", "program": "dft", "energy_above_hull_meV_per_atom": 28, "band_gap_eV": 6.97, "magnetic_order": "none"}, "notes_on_the_results": {"notes": ["With 2% less and more volume (steps of 0.02 in ln V), and the shape and atoms relaxed, the pressure changes by +1.95 and −1.76 GPa, which is a bulk modulus of 92.8 GPa. Each 1% of volume changes a by 0.24%, b by 0.42% and c by 0.34%, and the angles too.", "The r²SCAN gap changes by +52 meV when squeezed and by −60 meV when stretched, so dE/d ln V is −2.81 eV and dE/dP is 30.3 meV per GPa.", "The least direct gap changes by +48 meV when squeezed and by −51 meV when stretched, so its dE/d ln V is −2.49 eV and its dE/dP is 26.8 meV per GPa.", "Its elastic constants didn't settle whether the structure is mechanically stable, and these results are for it with its symmetry kept."]}, "run_times": {"this_property": ["r²SCAN relaxation in a fixed cell, 7 runs (23 atoms, 120 k-points): from 17 s (1 step) to 48 s (4 steps) on 16 vCPUs (AMD EPYC), summing to 3.7 min.", "r²SCAN single point with band energies, 3 runs (23 atoms, 36 k-points, bands at 43 k-points): 12 to 16 s each on 16 vCPUs, summing to 42 s.", "Together these used 70 vCPU-minutes."]}}